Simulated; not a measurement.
{"step": "Ru(chd)(CO)3* → Ru(CO)3* + chd*", "covered_by": "chd*, 2 in the cell, or 1.3 a nm²", "abbreviations": {"chd": "1,3-cyclohexadiene, C6H8"}, "face": "Ru(0001)", "about": "Part of a network of reactions for the thermal atomic layer deposition of Ru on itself. The slab was cut from the crystal at rev-vdW-DF2's lattice (a = 2.711, c = 4.276 Å), and is 6.4 Å thick, with its lowest 50% of atoms held. In rev-vdW-DF2's tests of this slab with Cl, CO and an adatom, a finer k-mesh than the energies' moved an energy of adsorption by up to 0.01 eV (0.5%), a wider cell (where the site was the same) by 0.01 eV (0.6%), and more held layers by 0.07 eV (3.3%), where the percentages are of those energies' mean size.", "method": "Plane-wave PAW DFT in our DFT code. rev-vdW-DF2 made the structures and vibrations, from starts that learned potentials proposed, and r²SCAN+rVV10, optB88-vdW and RPBE are single points on those structures. optB88-vdW is close kin to rev-vdW-DF2, so their agreement shows little. RPBE has no dispersion, so it binds large fragments too weakly, to the slab and to each other. A star marks what is adsorbed. Energies are electronic, with no zero-point energy unless they say so. PET-MAD ran with D3 dispersion. The slab is Ru100, with its lowest 50 atoms held, in a cell of 1.59 nm² by 25 Å, with a dipole correction. Its k-mesh is 2×2 shifted for structures and 3×3 shifted for energies, which are extrapolated from a Gaussian smearing of 0.2 eV. Each energy had a search for lower electronic states. rev-vdW-DF2's also tested for a magnet, and the other methods have spin only where it found one. In a bond or a structure the slab's atoms are marked (s) and the layer's (l), and z is from the slab's highest atom under the layer alone. Atoms count as bonded within 1.22 times the sum of their covalent radii plus 0.1 Å, and hollows of different stacking aren't told apart. Wavenumbers are with the slab held still, so by the reduced mass the stretch of a bond to one of its atoms is too low, by up to about half where that atom is much the lighter. The layer is held still too, so the stretch of a heavy atom's bond to one of its light atoms can be several times too low. The layer's copies are spectators, and whatever the equation names is added to them. Every structure has that same count, which stay whole on the slab but are arranged anew, and its energy is taken against the layer alone, as its own search arranged it, which needn't be the lowest way. What is added can squeeze the spectators into the rest of a small cell, which can cost more than on a wide face at this coverage. Only a metal atom that is added, bare or in a complex, may bond to spectators, and not if one of its ligands is their like. Any other bond to one counts as another species, and so as another step. Whether such a layer would form, or last at a process's temperature, isn't tested here. Each reactant and product is at its lowest found, in a cell of its own with the whole layer. But Ru(chd)(CO)3* was sought by landing the free molecule, so a lower form may lie behind a barrier. A path may pass through such a form, and the values still count from the given one.", "the_layer_alone_in_rev-vdW-DF2": {"copies_by_their_bonds": {"C to 1 Ru (×3); C to 2 Ru; H to 1 Ru": 2}}, "search": "The learned potential PET-MAD began 64 scans, tried tops in 64 further arrangements of the spectators, and refined the lowest. DFT tried 2 of its lowest paths, and a lower one may exist. Moves between sites, of the spectators too, are taken to be faster than the step.", "known_errors": ["Against 15 barriers of small molecules on Ru, Rh, Ir and NiAl, derived from measurements (three are those of functionals that match molecular beams, one of them RPBE), the mean absolute error was 0.41 eV (46% of the mean size) in rev-vdW-DF2, 0.50 (55%) in r²SCAN+rVV10, 0.35 (39%) in optB88-vdW and 0.16 (18%) in RPBE. On average rev-vdW-DF2 put the 7 from the gas 0.56 eV (77%) too low, the 5 splittings on the surface 0.29 eV (31%) too low and the 3 recombinations 0.28 eV (22%) too high. In rev-vdW-DF2, 29 differences between them of over 0.2 eV (0.87 on average) were 58% off, and 86% had the right sign. So rev-vdW-DF2 missed our pass mark (0.2 eV and 25%, with differences under 50% off and 85% right in sign). RPBE met it. Trends between faces are barely tested. No measured case had a halogen, a precursor or a large ligand, or was on Mo or a silicide.", "In all 26 whole reactions that were checked against tabulated enthalpies (of metal halides, carbonyls and RuO₄), all four methods put the way from the gaseous precursor to the film too far uphill, by a mean 1.6 to 1.9 eV a molecule (47% to 57% of the mean size). Their spread doesn't show this error, and how it's shared among the steps is unknown.", "That check is of clean faces. Among spectators only two values were checked, water's binding among O on Ru and CO's barrier to burning among O on Rh (with 0.44 of a layer, against the measured 0.5), and the mean absolute error was 0.18 eV (20% of the mean size) in rev-vdW-DF2, 0.33 (37%) in r²SCAN+rVV10, 0.18 (21%) in optB88-vdW and 0.27 (30%) in RPBE. These are too few for a pass.", "A lower arrangement may exist. A fragment that is no step's reactant has seldom had such a start.", "Of 161 random states and tops on covered faces, a search twice as long from another seed found one lower by over 0.1 eV for 29 (18%), by 1.12 eV at most, and only a higher one for 25. It found one for 1 of the 2 that had none.", "In 14 random cases with no spin in the narrower cells, VASP's r²SCAN+rVV10 gave the saddles' heights over their two ends within 0.008 eV of this program's on average (1.0% of their mean size), and 0.04 eV at worst."], "outcome": "The top is a saddle that was converged on DFT's forces, with a negative curvature along its mode. DFT relaxations from its two sides gave the structures before and after it. Those could stop at 0.05 eV/Å, so either may be a shelf and no true minimum.", "top_above_the_reactants_eV": {"covered": {"rev-vdW-DF2": 1.28, "r²SCAN+rVV10": 1.33, "optB88-vdW": 1.18, "RPBE": 1.59, "range": "0.41 eV, 30% of their mean size (0.15 eV without RPBE)"}}, "top_above_the_free_molecule_eV": {"covered": {"rev-vdW-DF2": -2.41, "r²SCAN+rVV10": -3.02, "optB88-vdW": -2.27, "RPBE": 0.75, "range": "3.77 eV, 178% of their mean size (0.75 eV without RPBE)", "signs": "differ, but only by RPBE's"}}, "entrance": "PET-MAD pressed the molecule through the layer onto the slab and lifted it off in several ways, and DFT relaxed only the highest point of the lowest one or two, with the height of its centre held and springs that keep its bonds from stretching far, which can raise it. A point whose layer then moved by over 0.8 Å is passed over, so the easiest way in may be lower. It lay 5.8 Å from the slab, and at -0.16 eV against the free molecule in rev-vdW-DF2. So no clear barrier over the gas was seen, but the potential may hide one further in. The layer moved by up to 0.4 Å in that relaxation, so a point further in may lie higher.", "rates": {"about": "By transition-state theory, at kT/h over the highest in free energy of the top and the two sides, with no tunnelling, diffusion or count of equivalent paths. Where two fragments meet, a constant is per site, and is to be multiplied by both coverages. The adsorbate's atoms vibrate harmonically on a rigid slab, with imaginary modes and those under 50 cm⁻¹ raised to that, which understates the entropy of what is loosely bound. They leave out the layer's own vibrations and the entropy of its arrangements. The products apart have no energy here, so no rise to them is counted.", "°C": [200, 300, 400], "forward": {"rev-vdW-DF2_zero_point_change_to_the_top_eV": -0.2, "rev-vdW-DF2_prefactor_over_the_top_at_300_°C_per_s": "9.0e+13", "log10_rate_constant_per_s": {"rev-vdW-DF2": [2.4, 4.5, 6.0], "r²SCAN+rVV10": [1.8, 4.0, 5.6], "optB88-vdW": [3.4, 5.4, 6.7], "RPBE": [-1.0, 1.7, 3.7], "range": [4.4, 3.7, 3.0], "range_without_RPBE": [1.6, 1.4, 1.1]}}, "from_the_gas": {"about": "Of an ideal gas that is trapped at every collision, and then either leaves or takes this step, on 15 sites a nm². It assumes a free way to where the path begins, which may be a ready hole in the layer, so the real chance may be orders of magnitude lower.", "collisions_per_site_and_s_at_10_Pa": [5000.0, 4500.0, 4200.0], "log10_chance_per_collision_if_the_way_in_is_free": {"rev-vdW-DF2": [0.0, 0.0, 0.0], "r²SCAN+rVV10": [0.0, 0.0, 0.0], "optB88-vdW": [0.0, 0.0, 0.0], "RPBE": [-12.9, -11.8, -10.9], "range": [12.9, 11.8, 10.9], "range_without_RPBE": [0.0, 0.0, 0.0]}}}, "in_rev-vdW-DF2": {"apart": {"Ru(chd)(CO)3*": "Ru to 3 Ru; C to 3 Ru (×3); O to 1 Ru (×3)"}, "along_the_path": {"before": {"eV_against_the_top_on_the_structures_mesh": -0.2, "parting_Ru1–C14_Å": 2.25, "bonded": "Ru to 3 Ru; C to 1 Ru (×2); C to 2 Ru; H to 1 Ru; C to 3 Ru (×2); O to 1 Ru (×2)"}, "top": {"eV_against_the_top_on_the_structures_mesh": 0.0, "parting_Ru1–C14_Å": 2.78, "bonded": "Ru to 3 Ru; C to 2 Ru; H to 1 Ru; C to 1 Ru; C to 3 Ru (×2); O to 1 Ru (×2)"}, "after": {"eV_against_the_top_on_the_structures_mesh": -0.26, "parting_Ru1–C14_Å": 3.73, "bonded": "Ru to 3 Ru; C to 2 Ru; H to 1 Ru; C to 1 Ru; C to 3 Ru (×2); O to 1 Ru (×2)"}}, "at_the_top": {"bonds_to_the_slab_Å": {"Ru1–Ru(s)": [2.6, 2.64, 3.0], "C4–Ru(s)": [2.24, 2.38], "H5–Ru(s)": [1.93], "C6–Ru(s)": [2.17], "C16–Ru(s)": [2.1, 2.11, 2.27], "O17–Ru(s)": [2.23], "C20–Ru(s)": [2.06, 2.29, 2.41], "O21–Ru(s)": [2.21]}, "own_bonds_Å": {"C2–C4": 1.46, "C4–H5": 1.15, "C4–C6": 1.45, "C6–C8": 1.52, "C8–C11": 1.54, "Ru1–H12": 1.83, "C11–H12": 1.18, "C2–C14": 1.39, "C11–C14": 1.48, "Ru1–C16": 2.17, "C16–O17": 1.26, "Ru1–C18": 1.87, "C18–O19": 1.17, "Ru1–C20": 2.06, "C20–O21": 1.25}, "bader_charge_e": -1.55, "bader_charges_e": {"Ru1": 0.49, "C2": -0.1, "C4": -0.19, "C6": -0.13, "C8": 0.06, "C11": -0.0, "C14": -0.04, "C16": 0.35, "O17": -1.08, "C18": 0.83, "O19": -1.15, "C20": 0.4, "O21": -1.1}, "work_function_eV": {"the_layer_alone": 4.05, "with_it": 4.03}, "wavenumbers_cm-1": "117i 35 54 68 86 111 134 135 144 149 177 184 238 254 267 299 314 316 330 357 381 393 438 455 468 486 512 521 526 624 687 794 829 863 880 892 933 946 1020 1082 1134 1162 1194 1199 1217 1259 1312 1354 1368 1371 1408 1411 1441 1523 1889 2047 2348 2777 2878 2943 2959 2993 3109", "to_the_nearest_spectators_Å": ["O17–H(l) 2.06", "H10–H(l) 2.17"]}}, "notes": ["The clean face's top is no saddle."], "run_times": ["a search for a fragment's layers with the learned potential PET-MAD (226 atoms): 4,389 s on 16 vCPUs (AMD EPYC).", "anneals by molecular dynamics, and relaxations with a learned potential, and not DFT (128 atoms): 90 s on one shared H100.", "relaxations with a learned potential, and not DFT (128 atoms): 2 s on one shared H100.", "rev-vdW-DF2 relaxation of a slab in our DFT code, 5 runs (128 atoms): 242 to 614 s each on 16 vCPUs (AMD EPYC, Intel Xeon).", "rev-vdW-DF2 single point on a slab in our DFT code, with a search for lower electronic states, 3 runs (128 to 149 atoms): 69 to 1,089 s each on 16 vCPUs (AMD EPYC).", "a search for a fragment's poses with the learned potential PET-MAD (121 atoms): 662 s on 16 vCPUs (AMD EPYC).", "a search for a step's saddles with the learned potential PET-MAD, 2 runs (121 to 149 atoms): 5,382 to 6,465 s each on 16 vCPUs (AMD EPYC).", "a search for a fragment's poses among spectators with the learned potential PET-MAD (149 atoms): 1,655 s on 16 vCPUs (AMD EPYC).", "rev-vdW-DF2 search for a saddle and its ends in our DFT code, with the learned potential PET-MAD choosing the steps (149 atoms): 5,184 s on 16 vCPUs (AMD EPYC).", "r²SCAN+rVV10 single point on a slab in our DFT code, with a search for lower electronic states, 2 runs (128 to 149 atoms): 375 to 523 s each on 16 vCPUs (AMD EPYC).", "optB88-vdW single point on a slab in our DFT code, with a search for lower electronic states, 2 runs (128 to 149 atoms): 99 to 116 s each on 16 vCPUs (AMD EPYC).", "RPBE single point on a slab in our DFT code, with a search for lower electronic states, 2 runs (128 to 149 atoms): 80 to 146 s each on 16 vCPUs (AMD EPYC).", "rev-vdW-DF2 force constants of an adsorbate by finite differences in our DFT code, 4 runs (149 atoms): 1,059 to 1,488 s each on 16 vCPUs (AMD EPYC, Intel Xeon)."]}